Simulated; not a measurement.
{"formula": "Ca3WO6", "space_group": "P2_1/c", "property": "electronic permittivity and Born charges", "method": {"name": "HSE06 perturbation theory, with the ions held, on the structure from r²SCAN", "program": "dft", "known_error": "In our tests of HSE06 on 19 crystals without moments, the electronic permittivity was typically 2% from the measured one, and at worst 35% too low."}, "notes": ["The indices and the reflectance, at normal incidence, hold well below the gap and above the vibrations, and the polarisability is by Clausius and Mossotti's relation. A single permittivity is a mean over directions, and the single index and the reflectance follow from the mean electronic permittivity. The principal indices are listed lowest first, and the birefringence is their spread.", "Tensors have x along a and y in the plane of a and b, and a Born tensor is that of the atom at its site's listed position, with a row for each direction of the field. An element's sites are numbered in the structure's order.", "The structure's stability wasn't tested in HSE06.", "The values leave out spin–orbit coupling.", "The remaining notes are on the crystal's structure and ground state.", "A real form can lie above another if it is made at high pressure or temperature. DFT can also misrank two forms, as r²SCAN puts rutile above anatase, and hcp Co above bcc.", "In a wide-gap oxide of Ti, V, Nb, Ta, Mo or W, the gap in r²SCAN is typically 0 to 15% below the measured edge of absorption, by our tests."], "caution": "The crystal's structure or ground state is in some doubt; see the notes after the results.", "structure": {"cell": {"a": 5.527, "b": 5.814, "c": 9.692, "beta": 124.47}, "sites": [["Ca", "2a", 0, 0, 0], ["Ca", "4e", 0.2265, 0.0585, 0.7431], ["W", "2d", 0.5, 0, 0.5], ["O", "4e", 0.1658, 0.1754, 0.4497], ["O", "4e", 0.2609, 0.7251, 0.4279], ["O", "4e", 0.3911, 0.0546, 0.2753]], "relaxed_in": "r²SCAN", "starting_structure": "a measured one from the Crystallography Open Database"}, "values": {"electronic_permittivity": 3.82, "refractive_index": 1.95, "principal_refractive_indices": [1.933, 1.961, 1.966], "birefringence": 0.034, "reflectance_below_the_gap": 0.104, "electronic_polarisability_Å3_per_formula_unit": 14.8, "electronic_permittivity_tensor": [[3.83, 0, 0.06], [0, 3.84, 0], [0.06, 0, 3.77]], "born_charges_e": [{"site": "Ca1", "mean": 2.83, "tensor": [[2.75, 0.3, -0.35], [-0.18, 2.98, 0.07], [0.32, 0.19, 2.77]]}, {"site": "Ca2", "mean": 2.43, "tensor": [[2.5, 0.09, 0.16], [0.19, 2.44, 0.1], [-0.06, 0.28, 2.35]]}, {"site": "W", "mean": 7.18, "tensor": [[7.3, 0.29, 0.26], [0.14, 7.14, -0.09], [0.08, 0, 7.1]]}, {"site": "O1", "mean": -2.47, "tensor": [[-3.25, 1.02, -0.37], [1.03, -2.42, 0.25], [-0.39, 0.17, -1.74]]}, {"site": "O2", "mean": -2.49, "tensor": [[-2.27, -0.99, -0.4], [-1.0, -3.37, -0.66], [-0.4, -0.66, -1.84]]}, {"site": "O3", "mean": -2.47, "tensor": [[-2.0, 0, 0.66], [0.07, -1.71, 0.4], [0.65, 0.4, -3.71]]}]}, "ground_state": {"method": "r²SCAN", "program": "dft", "energy_above_hull_meV_per_atom": 8, "magnetic_order": "none"}, "notes_on_the_results": {"notes": ["The field's k-mesh was a little too coarse. So the response is corrected by two thirds of the change that r²SCAN shows from that mesh to a converged one, since HSE06's electronic permittivity changed by about that share in our tests. Uncorrected, its mean is 3.79.", "The remaining notes are on the crystal's structure and ground state.", "The crystal lies 8 meV per atom above another structure of this formula, one from the Materials Project in space group R-3."]}, "run_times": {"this_property": ["HSE06 single point (20 atoms, 12 k-points): 44 s on 16 vCPUs (Intel Xeon).", "HSE06 DFPT permittivity and Born charges with their ground state (20 atoms, 12 k-points): 15 min on 16 vCPUs (Intel Xeon).", "r²SCAN DFPT permittivity and Born charges with their ground state, 2 runs (20 atoms): 60 s (12 k-points) and 1.9 min (36 k-points, 144-point k-mesh for the field's response in a reduced basis) on 16 vCPUs.", "Together these used 4.9 vCPU-hours."]}}